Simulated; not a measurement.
{"formula": "AuScSnTe3", "space_group": "P2_1/m", "property": "orbital make-up of the electronic states", "method": {"name": "r²SCAN+rVV10, with Löwdin's projections of the states", "program": "our DFT code", "known_error": "In our tests on 61 crystals, our DFT code and VASP agreed within 0.05 eV on a centre and 1 point on a share nine times in ten, but another choice of orbitals often changes a share by 10 to 60% of itself, and typically moves a centre by 0.1 eV, or by 0.3 for an early metal's d and 0.7 for a metal's p."}, "notes": ["Our DFT code projects the states on free atoms' orbitals, made orthogonal by Löwdin's method, and our own script averages over energy, so counts and shares are approximate.", "A shell's centre is the mean energy of the middle 80% of its filled states, over all its element's atoms, and its marks are the means around their 10% and 90% points. Its count includes its share of the bonds, so a formally empty shell has one too.", "Energies are from the valence-band top, and states are counted down to −12 eV, or −17 for Sc 3d, Sn 5s, Sn 5p, Te 5s and Te 5p. A shell may have gaps between its marks, so its centre is a mean and needn't be a level. Weight in a distant band can pull a mark far out, and the centre too.", "The shares of the highest filled and the lowest empty state are means over any states that are degenerate with them. Those within 0.3 eV can differ, since a flatter band nearby can outweigh that state.", "The rest of the states lies in shells that aren't named, such as most elements' outer s, or in no orbital, as between the atoms. Most metals' empty p shells aren't projected on, so their neighbours' counts and shares take in part of that weight.", "The d shell of Sc is wide enough to take in part of the neighbours' states, so its weight in the filled states can be too high.", "These states are calculated without spin–orbit coupling, which would split Au 5d, Sn 5p and Te 5p.", "The remaining notes are on the crystal's structure and ground state.", "Without spin–orbit coupling, a narrow gap in r²SCAN+rVV10 of a compound of Sb, Te, Hg or Tl can be too wide as well as too narrow."], "structure": {"cell": {"a": 8.104, "b": 4.185, "c": 10.332, "beta": 107.69}, "sites": [["Au", "2e", 0.1063, 0.25, 0.0992], ["Sc", "2e", 0.7151, 0.25, 0.6807], ["Sn", "2e", 0.3014, 0.25, 0.7866], ["Te", "2e", 0.0484, 0.25, 0.343], ["Te", "2e", 0.5667, 0.25, 0.3783], ["Te", "2e", 0.7021, 0.25, 0.9649]], "relaxed_in": "r²SCAN+rVV10", "starting_structure": "a calculated one from the Alexandria database"}, "values": {"filled_shells": {"Au 5d": {"electrons_per_atom": 9.7, "centre_eV": -4.56, "lower_mark_eV": -5.5, "upper_mark_eV": -2.5}, "Sc 3d": {"electrons_per_atom": 1.8, "centre_eV": -2.53, "lower_mark_eV": null, "upper_mark_eV": -0.9}, "Sn 5s": {"electrons_per_atom": 1.9, "centre_eV": -6.38, "lower_mark_eV": -9.0, "upper_mark_eV": -1.5}, "Sn 5p": {"electrons_per_atom": 1.8, "centre_eV": null, "lower_mark_eV": null, "upper_mark_eV": -1.6}, "Te 5s": {"electrons_per_atom": 1.8, "centre_eV": -11.51, "lower_mark_eV": -12.3, "upper_mark_eV": -7.9}, "Te 5p": {"electrons_per_atom": 4.5, "centre_eV": -2.92, "lower_mark_eV": -5.8, "upper_mark_eV": -1.0}}, "shares_within_0.3_eV_of_the_valence_band_top_percent": {"Te 5p": 64, "Au 5d": 10, "Sc 3d": 9, "Sn 5s": 8, "Sn 5p": 4, "Te 5s": 1, "the rest": 3}, "shares_within_0.3_eV_of_the_conduction_band_bottom_percent": {"Sc 3d": 34, "Sn 5p": 27, "Te 5p": 13, "Te 5s": 4, "Au 5d": 2, "the rest": 21}, "shares_of_the_highest_filled_state_percent": {"Te 5p": 71, "Au 5d": 9, "Sn 5s": 9, "Sc 3d": 8, "Sn 5p": 1, "the rest": 2}, "shares_of_the_lowest_empty_state_percent": {"Sc 3d": 22, "Sn 5p": 20, "Te 5p": 14, "Te 5s": 8, "Au 5d": 1, "the rest": 35}}, "ground_state": {"method": "r²SCAN+rVV10", "program": "our DFT code", "energy_above_hull_meV_per_atom": 72, "magnetic_order": "none"}, "notes_on_the_results": {"notes": ["Part of Sn 5p lies far down, among the s bands, which pull its lower mark down to −10.9 eV, and can pull its centre too, which comes out at −4.15 eV, so neither is given as a value.", "Part of Sc 3d lies far down, among the s bands, which pull its lower mark down to −7.5 eV, so that isn't given as a value."]}, "run_times": {"this_property": ["Our DFT code, r²SCAN+rVV10 single point with density of states (12 atoms, 84 k-points, 546-point k-mesh for the density of states): 53 s on 16 vCPUs (AMD EPYC)."]}}